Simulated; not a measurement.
{"formula": "LaHo3S6", "space_group": "P2_1/m", "property": "vacancy", "of": {"defect": "La vacancy", "charge": 0}, "method": {"name": "r²SCAN supercell, relaxed in a fixed cell", "program": "our DFT code", "known_error": "In 25 pure metals the vacancy's energy was 0.3 eV from the measured one on average and up to 1.1 eV off, and five vacancies other than O's in compounds with a gap were 0.2 to 1.1 eV too low; no alloy or metallic compound was checked, and of magnetic compounds only two oxides, whose O vacancies were 0.3 and 0.9 eV too high."}, "notes": ["It is in a supercell of 60 atoms that repeats every 11.1 Å.", "The 4f electrons of Ho are held in the core, so a vacancy's electrons or holes can't change their number here. If they do in the real crystal, the vacancy takes less energy.", "In the compound the chemical potential of La is at most its element's, and wherever it is lower, the vacancy costs less by as much.", "This functional tends to spread holes that may really be localised, with a distortion and a deep level, and no starting structure was made to localise a single one.", "Only the neutral defect was calculated, though in a crystal with a gap a charged one may cost less.", "The remaining notes are on the crystal's structure and ground state.", "Ho is calculated as trivalent, with its 4f electrons held in the core, so their moment and levels are left out. Its PAW file is pslibrary's, regenerated with an added f projector that was set by agreement with VASP.", "The gap in r²SCAN is typically 20 to 30% too narrow, by our tests."], "caution": "Some of these results are doubtful; see the notes after them.", "structure": {"cell": {"a": 11.066, "b": 3.997, "c": 11.337, "beta": 108.82}, "sites": [["La", "2e", 0.0512, 0.25, 0.1955], ["Ho", "2e", 0.1613, 0.25, 0.588], ["Ho", "2e", 0.4451, 0.25, 0.3334], ["Ho", "2e", 0.6788, 0.25, 0.0012], ["S", "2e", 0.1211, 0.25, 0.9632], ["S", "2e", 0.393, 0.25, 0.5563], ["S", "2e", 0.478, 0.25, 0.111], ["S", "2e", 0.7298, 0.25, 0.7702], ["S", "2e", 0.8017, 0.25, 0.2513], ["S", "2e", 0.9178, 0.25, 0.5916]], "relaxed_in": "r²SCAN", "starting_structure": "a calculated one from the Materials Project"}, "values": {"formation_energy_with_its_atom_put_in_its_element_eV": 8.94, "the_same_with_no_atom_moved_eV": 9.97, "element_as": "double hcp La (space group P6_3/mmc)", "change_of_net_moment_without_4f_moments_muB": null}, "ground_state": {"method": "r²SCAN", "program": "our DFT code", "energy_above_hull_meV_per_atom": 0, "magnetic_order_without_4f_moments": "none"}, "notes_on_the_results": {"notes": ["In the unrelaxed cell, electrons or holes crowd the bands, for which our own rough estimate has taken 0.59 eV off. Without such corrections, relaxing gains 1.45 eV.", "Relaxing moves the nearest atoms: 8 S by between 0.74 Å inwards and 0.24 Å outwards. The distances that shorten by 0.4 Å or more, to under 3.6 Å, are 1 S–S from 3.65 to 2.10 Å and 1 S–S from 4.00 to 3.56 Å.", "It has no moment in this cell, where both spins share an odd number of electrons equally, though a lone vacancy would have at least one unpaired. The crystal's gap in r²SCAN is 1.37 eV, and the vacancy leaves 1.0 holes in the valence band or near it. Electrons or holes crowd the band of so small a cell, and an estimate of that, 0.20 eV, has been taken off the energy. Even so, the vacancy's energy can lie 0.5 eV from a lone one's.", "A learned potential (PET-OMat) gave DFT its first guess. It also pushed the atoms around this vacancy to look for other minima, and the lowest that it reached in that way led DFT to the form that counts. Such a search can miss a still lower one. Eight further starting structures for DFT had a new bond between two of the vacancy's anions, or one anion moved into the empty site. Those gave no clearly lower form. Also relaxed: the same site from its first guess, 0.06 eV higher (its largest move is S's 1.02 Å and its shortest new contact is S–S at 2.11 Å); the same site from a starting structure with bonded anions, 0.36 eV higher (its largest move is S's 1.00 Å and its shortest new contact is S–S at 2.09 Å); the same site from a starting structure with bonded anions, 0.43 eV higher (its largest move is S's 1.12 Å and its shortest new contact is S–S at 2.11 Å); the same site from a starting structure with bonded anions, 0.57 eV higher; the same site from a starting structure with bonded anions, 0.64 eV higher."]}, "run_times": {"this_property": ["The learned potential PET-OMat, relaxations of a supercell with a vacancy (59 atoms, 1 defect position): 52 s on 16 vCPUs (AMD EPYC).", "Our DFT code, r²SCAN relaxation in a fixed cell, 21 runs (6 k-points): from 32 s (59 atoms, 6 steps) to 2.5 min (59 atoms, spin-polarised, 9 steps) on 16 vCPUs (AMD EPYC), summing to 25 min.", "Our DFT code, r²SCAN single point, 25 runs (59 atoms): from 18 s (6 k-points) to 62 s (6 k-points, spin-polarised) on 16 vCPUs (AMD EPYC), summing to 17 min.", "Our DFT code, r²SCAN single point, 2 runs (20 atoms): 11 s (18 k-points) and 18 s (36 k-points) on 4 vCPUs (AMD EPYC).", "Together these used 12 vCPU-hours.", "Its runs, timed or not, include those on the perfect crystal, but not any shared ones behind its element's energy."]}}